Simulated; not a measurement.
{"formula": "TiCo2", "space_group": "Fd-3m", "property": "lattice thermal conductivity", "of": {"temperature_K": 600}, "method": {"name": "the phonons' Boltzmann equation with three-phonon, four-phonon and isotope scattering but none by electrons or spins, and wave-like tunnelling between branches, on forces from r²SCAN", "program": "The DFT code, phono3py 4.13 and FourPhonon 1.3, with our own scripts for the force constants", "known_error": "In our test on six metals, against the lattice's part in published calculations that have the electrons' scattering, three came within 15% and three were about 2 to 4 times too high, and four carbides and nitrides that we checked for their high values were 4 to 9 times too high."}, "notes": ["The conductivity is a mean over directions, for the perfect lattice as it is at 0 K, whether or not that survives to this temperature.", "The force constants were fitted to the forces in 78 randomly displaced supercells, without the long-range forces of Born charges, which need a gap.", "The forces are those of the ferrimagnetic state that was calculated, at 0 K. Heat that the spins carry is left out, and so is their scattering of phonons. That scattering would lower the lattice's part, above all where the spins are disordered.", "In r²SCAN the crystal has no gap, or one of under 0.1 eV. Heat that electrons carry, which is most of a good metal's, is left out, and so is their scattering of phonons. In our test, InAs, InSb and black phosphorus, whose calculated gaps are under 0.1 eV, came within 13% of their measured conductivities. Cu, TiC and θ-TaN came within 15% of the lattice's part in published calculations that have that scattering, but W was 4 times as high. Al was about 2 to 3.5 times as high as published even without it. TiN, HfN, TaC and NbC, which were checked for their high values, were 4 to 9 times as high as published lattice parts.", "The strongest bonds set the cubic forces' share, which says little of a loosely held atom.", "The carriers' medians are weighted by the heat that each mode carries, and that of the free path needn't be the product of the other two. These medians follow whichever modes still carry the heat, so more scattering can raise them.", "Branches are counted from the lowest at each wavevector.", "The phonons' mesh has 2,197 wavevectors, and a listed mode's share of the heat is that of all its equivalent wavevectors together. The modes nearest Γ also stand for the longer waves that the mesh misses, so their shares, and those of the lowest frequencies, depend on the mesh.", "Tunnelling between branches is in the conductivity, and is left out of the shares of the heat and of the medians. Tunnelling isn't calculated again for any figure in grains, with one isotope or without four-phonon scattering.", "The grains' walls are taken to scatter every phonon.", "The heat capacity and the diffusivity too are the vibrations' alone.", "The supercells' electrons are smeared by 0.2 eV, which weakens any anomaly that comes from the Fermi surface.", "Wavevectors q are in the reciprocal axes of the conventional cell.", "The remaining notes are on the crystal's structure and ground state.", "r²SCAN puts the magnetic metals Cr, Fe and Co too low in energy beside many of their compounds, so one that has been made can seem unstable, most of all where that element is among its competing phases.", "r²SCAN can give a metal moments that are too large, or that the real one lacks, and can choose the wrong order."], "values": {"conductivity_W_per_m_K": 6.0, "isotopically_pure_conductivity_W_per_m_K": 6.0, "conductivity_in_100_nm_grains_W_per_m_K": 5.2, "lattice_thermal_diffusivity_mm2_per_s": 1.8, "isochoric_heat_capacity_MJ_per_m3_K": 3.26, "heat_carriers": {"median_free_path_nm": 5.5, "median_speed_km_per_s": 2.4, "median_lifetime_ps": 2.6, "percent_of_heat_capacity_that_carries_half_the_heat": 6.4}, "frequency_below_which_heat_is_carried_cm-1": {"50%": 119, "90%": 214}, "percent_of_heat_by_frequency_cm-1": {"0 to 25": 5, "25 to 50": 14, "50 to 75": 12, "75 to 100": 11, "100 to 125": 13, "125 to 150": 13, "150 to 175": 10, "175 to 200": 7, "200 to 225": 7, "225 to 250": 3, "over 250": 4}, "percent_of_heat_by_branch": {"1": 17, "2": 14, "3": 20, "4": 7, "5": 8, "6": 6, "7 to 18": 29}, "modes_that_carry_the_most_heat": [{"branch": 3, "at": "q = (1/13, 1/13, 1/13)", "equivalent_wavevectors": 8, "frequency_cm-1": 41, "speed_km_per_s": 6.1, "lifetime_ps": 12, "percent_of_heat": 2.9}, {"branch": 2, "at": "q = (1/13, 1/13, 1/13)", "equivalent_wavevectors": 8, "frequency_cm-1": 19, "speed_km_per_s": 2.8, "lifetime_ps": 47, "percent_of_heat": 2.4}, {"branch": 1, "at": "q = (1/13, 1/13, 1/13)", "equivalent_wavevectors": 8, "frequency_cm-1": 19, "speed_km_per_s": 2.8, "lifetime_ps": 47, "percent_of_heat": 2.4}, {"branch": 3, "at": "q = (2/13, 0, 0)", "equivalent_wavevectors": 6, "frequency_cm-1": 44, "speed_km_per_s": 5.6, "lifetime_ps": 16, "percent_of_heat": 2.4}, {"branch": 3, "at": "q = (3/13, 1/13, 1/13)", "equivalent_wavevectors": 24, "frequency_cm-1": 74, "speed_km_per_s": 5.5, "lifetime_ps": 4.6, "percent_of_heat": 1.9}, {"branch": 3, "at": "q = (2/13, 2/13, 0)", "equivalent_wavevectors": 12, "frequency_cm-1": 65, "speed_km_per_s": 5.6, "lifetime_ps": 6.5, "percent_of_heat": 1.6}, {"branch": 1, "at": "q = (3/13, 1/13, 1/13)", "equivalent_wavevectors": 24, "frequency_cm-1": 38, "speed_km_per_s": 3.1, "lifetime_ps": 9.9, "percent_of_heat": 1.3}, {"branch": 3, "at": "q = (4/13, 2/13, 0)", "equivalent_wavevectors": 24, "frequency_cm-1": 97, "speed_km_per_s": 5.0, "lifetime_ps": 4.2, "percent_of_heat": 1.3}], "heat_capacity_weighted_anharmonic_linewidth_percent_of_frequency": 1.9, "cubic_forces_at_classical_thermal_displacements_percent_of_harmonic": 18, "four_phonon_percent_of_heat_carrying_phonons_scattering": 14, "tunnelling_percent_of_conductivity": 7}, "structure": {"origin_choice": 2, "cell": {"a": 6.688}, "sites": [["Ti", "8a", 0.125, 0.125, 0.125], ["Co", "16d", 0.5, 0.5, 0.5]], "relaxed_in": "r²SCAN", "starting_structure": "a measured one from the Crystallography Open Database"}, "ground_state": {"method": "r²SCAN", "program": "dft", "energy_above_hull_meV_per_atom": 48, "magnetic_order": "ferrimagnetic"}, "notes_on_the_results": {"notes": ["The conductivity would be 16% higher without four-phonon scattering, and unchanged in the relaxation-time approximation.", "Our own correction for the longest sound waves, which phono3py's mesh samples poorly, gives 6% of the conductivity.", "A separate calculation of its harmonic spectrum, by frozen waves, found no imaginary mode at its own wavevectors."]}, "run_times": {"this_property": ["Drawing of randomly displaced supercells: 1 s on 4 vCPUs (AMD EPYC).", "r²SCAN single point, 82 runs (spin-polarised): from 20 s (18 atoms, 72 k-points) to 2.5 min (18 atoms, 192 k-points) on 16 vCPUs, summing to 88 min.", "phono3py and FourPhonon, phonon Boltzmann transport with three-phonon scattering and randomly sampled four-phonon processes, after a fit of force constants to given forces (6 atoms, 2,197 three-phonon q-points): 88 s on 16 vCPUs (AMD EPYC).", "Together these used 24 vCPU-hours."]}}